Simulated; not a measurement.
{"formula": "BaCeCuSe3", "space_group": "Cmcm", "property": "Bader charges", "method": {"name": "r²SCAN+rVV10, with Bader's analysis of the density", "program": "our DFT code", "known_error": "In our tests on over 100 crystals, our DFT code's and VASP's mean charges of an element differed by 0.01 e in the median, and by about 0.3 e at most, in perchlorates, where our DFT code's match a calculation with all the electrons."}, "notes": ["A Bader charge is not an oxidation state: in a salt it's usually smaller, and in an alloy it also counts how the atoms share the space.", "Our own script averages the atoms' charges, and gives any maximum of the density on a bond between two like atoms of a non-metal or metalloid to those atoms.", "The remaining notes are on the crystal's structure and ground state.", "r²SCAN leaves the 4f electron of trivalent Ce at the Fermi level, which can make an insulator a metal. A partly filled 4f shell has several states in r²SCAN, and a calculation can end in one that is up to 0.1 eV per atom above the lowest.", "Beside the open 4f shell of trivalent Ce, Eu or Yb, the gap in r²SCAN+rVV10 usually opens at the 4f levels, and was 4 to 8 times too narrow in our tests on five oxides.", "r²SCAN+rVV10 can choose the wrong magnetic order, or give one to a crystal that really has none."], "caution": "The crystal's structure or ground state is in some doubt; see the notes after the results.", "structure": {"cell": {"a": 4.252, "b": 13.88, "c": 11.006}, "sites": [["Ba", "4c", 0, 0.2547, 0.25], ["Ce", "4a", 0, 0, 0], ["Cu", "4c", 0, 0.5335, 0.25], ["Se", "4c", 0, 0.932, 0.25], ["Se", "8f", 0, 0.3615, 0.5706]], "relaxed_in": "r²SCAN+rVV10", "starting_structure": "a calculated one from the Open Quantum Materials Database"}, "values": {"mean_charges_e": {"Ba": 1.46, "Ce": 1.77, "Cu": 0.29, "Se": -1.17}, "mean_basin_volumes_Å3": {"Ba": 27.1, "Ce": 20.5, "Cu": 15.2, "Se": 33.2}}, "ground_state": {"method": "r²SCAN+rVV10", "program": "our DFT code", "energy_above_hull_meV_per_atom": 0, "magnetic_order": "antiferromagnetic", "kind_of_order_is_decided_in_this_method": false}, "notes_on_the_results": {"notes": ["The remaining notes are on the crystal's structure and ground state.", "The magnetic order is undecided, since the states that were compared may fill their orbitals differently.", "An earlier run with moments ended about 16 meV per atom below the ground state that is given, in a state of the electrons that the final runs didn't find again. So the crystal's energy is probably too high by about that, and the differences between its magnetic orders are in doubt."]}, "run_times": {"this_property": ["Our DFT code, r²SCAN+rVV10 single point with Bader charges (24 atoms, 60 k-points, spin-polarised): 5.6 min on 16 vCPUs (Intel Xeon)."]}}